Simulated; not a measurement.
{"formula": "La8As3Te4S", "space_group": "R-3m", "property": "plasma frequency and Fermi velocity", "method": {"name": "r²SCAN+rVV10", "program": "The DFT code and BoltzTraP2 26.3.1", "known_error": "In our tests on 28 metals, its plasma frequencies missed the measured ones by 13% in the median and were mostly too high, most of all in the magnets Fe and FeSn, at 1.7 and 2.6 times the measured."}, "notes": ["BoltzTraP2 interpolated the bands from 7106 irreducible k-points. The sums over the Fermi surface are at 300 K, without spin–orbit coupling. The plasma frequency is Drude's, unscreened. All electrons are taken to have one mean free path λ, which isn't calculated. Correlations that make electrons heavier are left out."], "values": {"plasma_frequency_eV": 2.92, "rms_fermi_velocity_1e5_m_per_s": 4.89, "resistivity_times_mean_free_path_1e-16_ohm_m2": 30.1, "lowest_plasma_frequency_eV": 2.42, "highest_plasma_frequency_eV": 3.14, "resistivity_times_mean_free_path_along_best_axis_1e-16_ohm_m2": 26.7, "resistivity_times_mean_free_path_along_worst_axis_1e-16_ohm_m2": 40.4}, "structure": {"cell": {"a": 8.782, "c": 22.268}, "sites": [["La", "6c", 0, 0, 0.241], ["La", "18h", 0.1656, 0.8344, 0.5733], ["As", "9d", 0.5, 0, 0.5], ["Te", "3a", 0, 0, 0], ["Te", "9e", 0.5, 0, 0], ["S", "3b", 0, 0, 0.5]], "relaxed_in": "r²SCAN+rVV10", "starting_structure": "a calculated one from the Alexandria database"}, "ground_state": {"method": "r²SCAN+rVV10", "program": "dft", "energy_above_hull_meV_per_atom": 4, "magnetic_order": "none"}, "notes_on_the_results": {"notes": ["The plasma frequency is 3.14 eV in the ab plane and 2.42 along c, with a root mean square of 2.92. On their own k-mesh, these sums have 0.42 states per eV and atom at the Fermi level.", "The resistivity times λ is 26.7 × 10⁻¹⁶ Ω m² in the ab plane and 40.4 along c, with a harmonic mean of 30.1."]}, "run_times": {"this_property": ["r²SCAN+rVV10 single point with band energies, 19 runs (16 atoms, 98 k-points): from 17 s (bands at 28 k-points) to 3.2 min (bands at 1,248 k-points) on 16 vCPUs (AMD EPYC), summing to 37 min.", "BoltzTraP2, band interpolation and Boltzmann transport, 6 runs (16 atoms, 6 bands): from 3 s (28 irreducible k-points) to 50 s (2,496 irreducible k-points) on 4 vCPUs (AMD EPYC), summing to 71 s.", "BoltzTraP2, band interpolation and Boltzmann transport (16 atoms, 6 bands, 7,106 irreducible k-points): 3.6 min on 32 vCPUs (AMD EPYC).", "Together these used 12 vCPU-hours."]}}